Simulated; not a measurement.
{"formula": "CuPtPS2", "space_group": "Cmc2_1", "property": "Seebeck coefficient against doping and temperature", "of": {"carriers": "electrons"}, "method": {"name": "Boltzmann equation at a constant relaxation time, on HSE06's bands with spin–orbit coupling, as our own script fitted them to its levels and r²SCAN's", "program": "The DFT code and BoltzTraP2 26.3.1", "known_error": "In our tests on five undoped semimetals at 300 K, it had the wrong sign in two, and missed the measured coefficients by 8 to 79 μV/K, while it gave another, Fe₂VAl, a false gap of about 1 eV. In later tests with the DFT code on ScAs and WSi₂, whose bands overlap by over 1 eV, it had the right signs, and missed their small coefficients by up to 7 μV/K. In our tests on 16 doped crystals with gaps under 1 eV in r²SCAN, it missed 66 measured coefficients by 20 μV/K in the median, and nine in ten by under 70."}, "notes": ["BoltzTraP2 interpolated the bands from 411 k-points that symmetry leaves distinct, and misses further points near the edges by about 1 meV.", "Each mass is that of one parabolic band with as many electrons and the same conductivity or Seebeck coefficient. Those are of the electrons alone, and count the undoped crystal's own among them.", "The values without an axis are for grains of all orientations side by side.", "While one sign of carrier conducts, the coefficient depends on how the relaxation time changes with energy, and not on its length. The second set of values has scattering in proportion to the density of states, which in doped crystals missed measurements by more, nearly always falling short, and sometimes had the wrong sign.", "Doping only moves the Fermi level in the static crystal's bands, which is crude at 10²¹ per cm³. Phonon drag and polarons are left out, and whether the crystal can be so doped or so heated isn't calculated.", "The remaining notes are on the crystal's structure and ground state.", "r²SCAN puts Cu's and Ag's filled d levels too high, so such a compound's gap is typically 0.6 to 1.1 eV too narrow, and can close."], "caution": "Some of these results are doubtful; see the notes after them.", "values": {"net_doping_per_cm3": [1e+18, 1e+19, 1e+20, 1e+21], "seebeck_coefficient_microvolt_per_K": {"300 K": [-502, -315, -177, -78], "600 K": [-665, -476, -290, -133], "900 K": [-146, -510, -350, -170]}, "seebeck_coefficient_with_scattering_by_density_of_states_microvolt_per_K": {"300 K": [-370, -180, -40, -32], "600 K": [-495, -324, -147, -61], "900 K": [305, -271, -226, -93]}, "seebeck_coefficient_by_axis_microvolt_per_K": {"a": {"300 K": [-522, -335, -194, -87], "600 K": [-681, -495, -306, -141], "900 K": [-75, -511, -358, -172]}, "b": {"300 K": [-494, -307, -170, -71], "600 K": [-656, -466, -281, -126], "900 K": [-161, -505, -342, -165]}, "c": {"300 K": [-489, -301, -163, -68], "600 K": [-650, -458, -273, -126], "900 K": [-277, -514, -342, -170]}}, "conductivity_over_relaxation_time_1e18_per_ohm_m_s": {"300 K": [0.057, 0.55, 4.6, 33], "600 K": [0.04, 0.39, 3.7, 31], "900 K": [0.11, 0.33, 3.1, 28]}, "conductivity_over_relaxation_time_by_axis_1e18_per_ohm_m_s": {"a": {"300 K": [0.062, 0.61, 5.5, 48], "600 K": [0.051, 0.5, 4.9, 45], "900 K": [0.17, 0.46, 4.3, 40]}, "b": {"300 K": [0.047, 0.45, 3.6, 24], "600 K": [0.03, 0.29, 2.8, 22], "900 K": [0.076, 0.24, 2.3, 19]}, "c": {"300 K": [0.063, 0.61, 4.7, 28], "600 K": [0.038, 0.37, 3.5, 26], "900 K": [0.081, 0.3, 2.8, 23]}}, "undoped_seebeck_coefficient_microvolt_per_K": {"600 K": 67, "900 K": 51}, "undoped_seebeck_coefficient_with_scattering_by_density_of_states_microvolt_per_K": {"600 K": 469, "900 K": 366}, "undoped_seebeck_coefficient_by_axis_microvolt_per_K": {"a": {"600 K": 187, "900 K": 116}, "b": {"600 K": 19, "900 K": 35}, "c": {"600 K": -150, "900 K": -88}}, "undoped_conductivity_over_relaxation_time_1e18_per_ohm_m_s": {"600 K": 0.0054, "900 K": 0.11}, "undoped_conductivity_over_relaxation_time_by_axis_1e18_per_ohm_m_s": {"a": {"600 K": 0.0086, "900 K": 0.18}, "b": {"600 K": 0.0038, "900 K": 0.076}, "c": {"600 K": 0.0039, "900 K": 0.075}}, "undoped_carriers_of_each_sign_per_cm3": {"600 K": 5.6e+16, "900 K": 1.3e+18}, "fermi_level_above_the_conduction_band_bottom_eV": {"300 K": [-0.07, -0.01, 0.06, 0.19], "600 K": [-0.24, -0.12, 0.0, 0.16], "900 K": [-0.39, -0.26, -0.08, 0.13]}, "conductivity_mass_in_electron_masses": {"300 K": [0.49, 0.51, 0.62, 0.84], "600 K": [0.72, 0.72, 0.76, 0.92], "900 K": [0.88, 0.88, 0.9, 1.0]}, "seebeck_mass_in_electron_masses": {"300 K": [1.1, 1.1, 1.7, 2.7], "600 K": [2.0, 2.0, 2.2, 2.6], "900 K": [2.3, 2.3, 2.3, 2.4]}, "highest_power_factor_over_relaxation_time_1e10_W_per_m_K2_s": {"300 K": 21, "600 K": 55, "900 K": 79}, "doping_at_that_power_factor_per_cm3": {"300 K": 6e+20, "600 K": 9e+20, "900 K": 1e+21}, "seebeck_coefficient_at_that_power_factor_microvolt_per_K": {"300 K": -100, "600 K": -143, "900 K": -170}, "gap_of_these_bands_eV": 0.71}, "structure": {"cell": {"a": 3.684, "b": 15.705, "c": 5.734}, "sites": [["Cu", "4a", 0, 0.0501, 0], ["Pt", "4a", 0, 0.3177, 0.017], ["P", "4a", 0, 0.2685, 0.4093], ["S", "4a", 0, 0.0846, 0.621], ["S", "4a", 0, 0.3784, 0.628]], "relaxed_in": "r²SCAN", "starting_structure": "a calculated one, made by putting other elements into a structure from the Materials Project or the Crystallography Open Database and relaxing it with the learned potential PET-OMat"}, "ground_state": {"method": "r²SCAN", "program": "dft", "energy_above_hull_meV_per_atom": 0, "magnetic_order": "none"}, "notes_on_the_results": {"notes": ["The bands are r²SCAN's, corrected by a fit to HSE06's own levels at 42 k-points. Near the edges the fit misses a point that is left out of it by about 7 meV, on average.", "The bands have a gap of 0.71 eV, against a gap of 0.13 eV in r²SCAN with spin–orbit coupling. HSE06 was made self-consistent on a thin k-mesh, which can widen a narrow gap by about 0.05 eV.", "Within 0.3 eV of their bottom, the conduction bands have minima at a point near k = (0.34, 0.01, 0.39) (4 valleys, in one spin–orbit branch), at a point near k = (0.27, 0.99, 0) (2 valleys, in one spin–orbit branch, 0.05 eV higher), at a point near k = (0, 1, 0.39) (2 valleys, 0.09 eV higher), at a point near k = (0.34, 0.01, 0.39) (4 valleys, in one spin–orbit branch, 0.09 eV higher) and further off at other points. Here k is in the reciprocal axes of the conventional cell. Valleys with a barrier of under 15 meV between them count as one. Where the coupling parts the spins, a valley that is named for a point may lie beside it.", "The undoped crystal's own electrons and holes change the coefficient by 10 μV/K or more up to 10¹⁹ per cm³ at 900 K, and the second set's often at heavier doping and lower temperature too. Those values hang on the gap, and on giving electrons and holes the same relaxation time.", "The undoped values hang on the gap, and the coefficient above all on the assumption that electrons and holes have the same relaxation time. At 600 K they hold only for a perfect crystal, since a real one's defects can outnumber so few carriers. At 300 K the gap is too wide for the sums to give them.", "The highest power factor is sought among the dopings of 10¹⁷ to 10²¹ per cm³ that give the coefficient the carriers' own sign, and leave the Fermi level within 0.5 eV of the gap. At 900 K it is still rising at one of those limits."]}, "run_times": {"this_property": ["r²SCAN+SOC single point with band energies, 8 runs (10 atoms, 135 k-points): from 9 s (bands at 4 k-points) to 32 s (bands at 102 k-points) on 16 vCPUs (AMD EPYC), summing to 2.9 min.", "Gaussian-process model of a hybrid's correction to the bands, 3 runs: 1 to 2 s each on 4 vCPUs (AMD EPYC), summing to 5 s.", "HSE06+SOC single point with band energies, 2 runs (10 atoms, 36 k-points, light settings): 80 s (bands at 12 k-points) and 1.8 min (bands at 18 k-points) on 16 vCPUs (AMD EPYC).", "BoltzTraP2, band interpolation and Boltzmann transport (10 atoms, 16 bands, 411 irreducible k-points): 21 s on 4 vCPUs (AMD EPYC).", "BoltzTraP2, band interpolation and search for valleys (10 atoms, 16 bands, 411 irreducible k-points): 16 s on 4 vCPUs (AMD EPYC).", "Together these used 99 vCPU-minutes."]}}